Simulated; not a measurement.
{"formula": "MnScIrO6", "space_group": "P-31c", "property": "Bader charges", "method": {"name": "r²SCAN+U (U = 1.7 eV on Mn), with Bader's analysis of the density", "program": "our DFT code", "known_error": "In our tests on over 100 crystals, our DFT code's and VASP's mean charges of an element differed by 0.01 e in the median, and by about 0.3 e at most, in perchlorates, where our DFT code's match a calculation with all the electrons."}, "notes": ["A Bader charge is not an oxidation state: in a salt it's usually smaller, and in an alloy it also counts how the atoms share the space.", "Our own script averages the atoms' charges, and gives any maximum of the density on a bond between two like atoms of a non-metal or metalloid to those atoms.", "Electrons between the atoms, as in an electride, count as an atom's unless the density has a maximum there.", "The values leave out spin–orbit coupling.", "The remaining notes are on the crystal's structure and ground state.", "The magnetic orders were compared without spin–orbit coupling, which is strong on Ir, and can change which is lowest.", "r²SCAN+U can choose the wrong magnetic order, or give one to a crystal that really has none."], "caution": "The crystal's structure or ground state is in some doubt; see the notes after the results.", "values": {"mean_charges_e": {"Mn": 2.0, "Sc": 2.08, "Ir": 2.05, "O": -1.02}, "mean_basin_volumes_Å3": {"Mn": 7.3, "Sc": 8.0, "Ir": 11.1, "O": 11.2}}, "structure": {"cell": {"a": 5.023, "c": 8.584}, "sites": [["Mn", "2b", 0, 0, 0], ["Sc", "2c", "1/3", "2/3", 0.25], ["Ir", "2d", "2/3", "1/3", 0.25], ["O", "12i", 0.0177, 0.3372, 0.6223]], "relaxed_in": "r²SCAN+U (U = 1.7 eV on Mn)", "starting_structure": "a calculated one from the Alexandria database"}, "ground_state": {"method": "r²SCAN+U", "program": "our DFT code", "energy_above_hull_meV_per_atom": 159, "magnetic_order": "ferrimagnetic"}, "notes_on_the_results": {"notes": ["The remaining notes are on the crystal's structure and ground state.", "The crystal comes out as a metal with its U, which suits insulators: a U favours moments, and an order of charges or orbitals that would open a gap can be missed."]}, "run_times": {"this_property": ["Our DFT code, r²SCAN+U single point with Bader charges (18 atoms, 768 k-points, spin-polarised): 45 s on 16 vCPUs (AMD EPYC)."]}}